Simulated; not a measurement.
{"formula": "CaY2Au2", "space_group": "P4/mbm", "property": "plasma frequency and Fermi velocity", "method": {"name": "r²SCAN", "program": "The DFT code and BoltzTraP2 26.3.1", "known_error": "In our tests on 28 metals, its plasma frequencies missed the measured ones by 13% in the median and were mostly too high, most of all in the magnets Fe and FeSn, at 1.7 and 2.6 times the measured."}, "notes": ["BoltzTraP2 interpolated the bands from 560 irreducible k-points. The sums over the Fermi surface are at 300 K, without spin–orbit coupling. The plasma frequency is Drude's, unscreened. All electrons are taken to have one mean free path λ, which isn't calculated. Correlations that make electrons heavier are left out."], "values": {"plasma_frequency_eV": 2.86, "rms_fermi_velocity_1e5_m_per_s": 2.91, "resistivity_times_mean_free_path_1e-16_ohm_m2": 19.1, "lowest_plasma_frequency_eV": 2.71, "highest_plasma_frequency_eV": 3.13, "resistivity_times_mean_free_path_along_best_axis_1e-16_ohm_m2": 17.5, "resistivity_times_mean_free_path_along_worst_axis_1e-16_ohm_m2": 20.0}, "structure": {"cell": {"a": 8.224, "c": 3.817}, "sites": [["Ca", "2a", 0, 0, 0], ["Y", "4h", 0.1546, 0.6546, 0.5], ["Au", "4g", 0.3613, 0.8613, 0]], "relaxed_in": "r²SCAN", "starting_structure": "a calculated one from the Alexandria database"}, "ground_state": {"method": "r²SCAN", "program": "dft", "energy_above_hull_meV_per_atom": 40, "magnetic_order": "none"}, "notes_on_the_results": {"notes": ["The plasma frequency is 2.71 eV in the ab plane and 3.13 along c, with a root mean square of 2.86. On their own k-mesh, these sums have 0.95 states per eV and atom at the Fermi level.", "The resistivity times λ is 20.0 × 10⁻¹⁶ Ω m² in the ab plane and 17.5 along c, with a harmonic mean of 19.1."]}, "run_times": {"this_property": ["r²SCAN single point with band energies (10 atoms, 160 k-points, bands at 42 k-points): 12 s on 4 vCPUs (AMD EPYC).", "r²SCAN single point with band energies, 6 runs (10 atoms, 160 k-points): from 11 s (bands at 224 k-points) to 23 s (bands at 560 k-points) on 16 vCPUs (AMD EPYC), summing to 1.7 min.", "BoltzTraP2, band interpolation and Boltzmann transport, 4 runs (10 atoms): from 3 s (9 bands, 42 irreducible k-points) to 6 s (10 bands, 560 irreducible k-points) on 4 vCPUs (AMD EPYC), summing to 16 s.", "Together these used 29 vCPU-minutes."]}}